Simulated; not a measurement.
{"formula": "CaZrO3", "space_group": "Pnma", "property": "thermal expansion", "method": {"name": "the quasi-harmonic approximation to first order (Grüneisen's relation), by finite displacements in r²SCAN", "program": "The DFT code for the forces and stresses, with our own scripts for the phonons and their sums", "known_error": "In our test of r²SCAN on 31 insulators without moments, mostly simple and all bonded in three dimensions, the mean coefficient near 300 K was typically 9% from the measured one, and nine in ten were within 20%, while the seven whose axes were compared, all uniaxial, were typically 1 × 10⁻⁶/K off along an axis and 4 at worst, which a crystal that expands more may exceed."}, "notes": ["The phonons are frozen waves at 4 special wavevectors, in supercells of up to 40 atoms, with the crystal pulled and pushed by up to 0.8%.", "The modes and the stiffness are kept as at 0 K, so above 300 K a real crystal's coefficient usually rises further than these do.", "The full quasi-harmonic approximation, which lets the crystal soften as it swells and here, as a simplification, takes each frequency as a straight line in the strain, tends to overshoot in insulators.", "The listed modes are at the volume of 0 K, and their Grüneisen parameters are for pressure from all sides. A single mode's is less sure than a group's, above all at a low frequency.", "Left out are defects, melting and other changes of phase, and any anharmonicity beyond the modes' shift with strain.", "A mean coefficient is over the directions, and at one temperature unless a range is named. The bulk moduli are Reuss's bound. Those at 0 and 300 K are the static lattice's at those temperatures' volumes, so they have only the softening that comes from swelling. The modes are grouped by frequency, and their Grüneisen parameters are weighted by heat capacity. Those, the thermal pressures and any compliances are at the volume of 0 K with zero-point motion, and the mean coefficient is the thermal pressure over three times the modulus there.", "Wavevectors q are in the reciprocal axes of the conventional cell.", "The remaining notes are on the crystal's structure and ground state.", "The gap in r²SCAN is typically 20 to 30% too narrow, by our tests."], "caution": "The crystal's structure or ground state is in some doubt; see the notes after the results.", "structure": {"cell": {"a": 5.771, "b": 8.013, "c": 5.579}, "sites": [["Ca", "4c", 0.0516, 0.25, 0.4862], ["Zr", "4a", 0, 0, 0], ["O", "4c", 0.4583, 0.25, 0.6078], ["O", "8d", 0.2002, 0.5573, 0.6975]], "relaxed_in": "r²SCAN", "starting_structure": "a measured one from the Crystallography Open Database"}, "values": {"mean_linear_expansion_at_300_K_1e-6_per_K": 8.4, "expansion_by_axis_at_300_K_1e-6_per_K": {"a": 2.9, "b": 9.3, "c": 12.9}, "thermal_pressure_by_axis_at_300_K_MPa_per_K": {"a": 3.2, "b": 4.1, "c": 4.6}, "compliances_at_0_K_per_TPa": {"S11": 4.08, "S22": 4.02, "S33": 4.75, "S12": -0.8, "S13": -1.5, "S23": -0.99}, "mean_linear_expansion_by_temperature_1e-6_per_K": {"100 K": 3.6, "200 K": 6.9, "300 K": 8.4, "400 K": 9.1, "500 K": 9.5, "700 K": 9.8, "1000 K": 10.0, "1300 K": 10.1}, "mean_linear_expansion_from_300_to_1000_K_1e-6_per_K": 9.6, "fully_quasi_harmonic_expansion_at_300_K_1e-6_per_K": 8.7, "mean_gruneisen_parameter_at_300_K": 1.56, "mean_frequency_by_third_of_the_modes_cm-1": {"lowest": 150, "middle": 295, "highest": 520}, "gruneisen_parameter_by_third_of_the_modes": {"lowest": 1.6, "middle": 1.6, "highest": 1.4}, "part_of_mean_expansion_by_third_of_the_modes_1e-6_per_K": {"lowest": 3.4, "middle": 3.0, "highest": 1.9}, "thermal_pressure_at_300_K_MPa_per_K": 4.0, "zero_point_swelling_percent_of_volume": 0.68, "volume_at_300_K_Å3_per_atom": 13.04, "density_at_300_K_g_per_cm3": 4.57, "static_bulk_modulus_GPa": 163, "bulk_modulus_at_0_K_GPa": 159, "bulk_modulus_at_300_K_GPa": 157, "heat_capacity_at_constant_pressure_at_300_K_J_per_K_mol_atoms": 20.3, "specific_heat_at_300_K_J_per_g_K": 0.567, "calculated_wavevectors": [{"at": "q = (0, 1/2, 0)", "percent_of_zone": 25.0, "modes_as_cm-1_and_gruneisen_parameter": [[79, 0.5], [79, 0.5], [84, 1.1], [84, 1.1], [106, 2.7], [106, 2.7], [143, 1.4], [143, 1.4], [146, 2.2], [146, 2.2], [160, 2.4], [160, 2.4], [177, 1.88], [177, 1.88], [190, 1.85], [190, 1.85], [197, 1.36], [197, 1.36], [200, 1.94], [200, 1.94], [224, 1.9], [224, 1.9], [240, 1.58], [240, 1.58], [254, 1.79], [254, 1.79], [256, 0.97], [256, 0.97], [272, 2.23], [272, 2.23], [304, 1.1], [304, 1.1], [315, 1.91], [315, 1.91], [329, 1.91], [329, 1.91], [346, 2.13], [346, 2.13], [357, 1.81], [357, 1.81], [410, 0.84], [410, 0.84], [418, 1.0], [418, 1.0], [449, 1.17], [449, 1.17], [463, 1.05], [463, 1.05], [472, 1.63], [472, 1.63], [491, 1.78], [491, 1.78], [505, 1.8], [505, 1.8], [540, 1.73], [540, 1.73], [704, 1.15], [704, 1.15], [755, 1.01], [755, 1.01]]}, {"at": "q = (1/2, 1/2, 0)", "percent_of_zone": 25.0, "modes_as_cm-1_and_gruneisen_parameter": [[98, 1.5], [98, 1.5], [98, 1.5], [98, 1.5], [125, 1.6], [125, 1.6], [125, 1.6], [125, 1.6], [141, 1.5], [141, 1.5], [141, 1.5], [141, 1.5], [194, 1.61], [194, 1.61], [194, 1.61], [194, 1.61], [209, 1.84], [209, 1.84], [209, 1.84], [209, 1.84], [245, 1.38], [245, 1.38], [245, 1.38], [245, 1.38], [270, 1.71], [270, 1.71], [270, 1.71], [270, 1.71], [290, 1.57], [290, 1.57], [290, 1.57], [290, 1.57], [317, 1.61], [317, 1.61], [317, 1.61], [317, 1.61], [366, 1.33], [366, 1.33], [366, 1.33], [366, 1.33], [390, 1.4], [390, 1.4], [390, 1.4], [390, 1.4], [460, 1.05], [460, 1.05], [460, 1.05], [460, 1.05], [502, 1.84], [502, 1.84], [502, 1.84], [502, 1.84], [517, 1.69], [517, 1.69], [517, 1.69], [517, 1.69], [736, 1.07], [736, 1.07], [736, 1.07], [736, 1.07]]}, {"at": "q = (0, 1/2, 1/2)", "percent_of_zone": 25.0, "modes_as_cm-1_and_gruneisen_parameter": [[101, 2.5], [101, 2.5], [110, 0.5], [110, 0.5], [112, -0.1], [112, -0.1], [117, 2.4], [117, 2.4], [136, 2.2], [136, 2.2], [150, 1.4], [150, 1.4], [175, 1.64], [175, 1.64], [185, 2.71], [185, 2.71], [211, 1.56], [211, 1.56], [212, 0.98], [212, 0.98], [224, 2.03], [224, 2.03], [248, 1.62], [248, 1.62], [254, 1.98], [254, 1.98], [261, 1.63], [261, 1.63], [293, 1.33], [293, 1.33], [313, 1.14], [313, 1.14], [323, 1.78], [323, 1.78], [329, 2.24], [329, 2.24], [354, 1.06], [354, 1.06], [354, 0.93], [354, 0.93], [384, 1.59], [384, 1.59], [390, 1.43], [390, 1.43], [474, 1.22], [474, 1.22], [475, 1.12], [475, 1.12], [494, 1.87], [494, 1.87], [505, 1.83], [505, 1.83], [508, 1.68], [508, 1.68], [515, 1.63], [515, 1.63], [734, 1.04], [734, 1.04], [736, 1.06], [736, 1.06]]}, {"at": "q = (1/2, 1/2, 1/2)", "percent_of_zone": 25.0, "modes_as_cm-1_and_gruneisen_parameter": [[113, 1.4], [113, 1.4], [113, 1.4], [113, 1.4], [127, 1.6], [127, 1.6], [127, 1.6], [127, 1.6], [138, 1.1], [138, 1.1], [138, 1.1], [138, 1.1], [168, 1.6], [168, 1.6], [168, 1.6], [168, 1.6], [194, 1.6], [194, 1.6], [194, 1.6], [194, 1.6], [227, 1.37], [227, 1.37], [227, 1.37], [227, 1.37], [279, 1.9], [279, 1.9], [279, 1.9], [279, 1.9], [287, 1.98], [287, 1.98], [287, 1.98], [287, 1.98], [342, 1.3], [342, 1.3], [342, 1.3], [342, 1.3], [360, 1.59], [360, 1.59], [360, 1.59], [360, 1.59], [384, 1.42], [384, 1.42], [384, 1.42], [384, 1.42], [461, 1.63], [461, 1.63], [461, 1.63], [461, 1.63], [487, 1.19], [487, 1.19], [487, 1.19], [487, 1.19], [514, 1.8], [514, 1.8], [514, 1.8], [514, 1.8], [729, 1.06], [729, 1.06], [729, 1.06], [729, 1.06]]}]}, "measured": ["The measured bulk modulus is 154 GPa, from the cell's volume under pressure (quoted by Ardit, Journal of Physics and Chemistry of Solids, 2015).", "Measured: bulk modulus 154 GPa.", "Measured: density 4.621 g/cm³ (perovskite type, X-ray cell volume).", "Measured: heat capacity 99.55 J/(mol K) (296.1 K).", "Measured: heat capacity 23.88 cal/(mol K) (298 K).", "Measured: linear thermal expansion coefficient 10.3 10⁻⁶/K.", "Measured: linear thermal expansion coefficient 10.5 10⁻⁶/K (mean).", "Measured: linear thermal expansion coefficient 15.1 10⁻⁶/K (along c, 298 to 1675 K, high-temperature X-ray diffraction).", "Measured: linear thermal expansion coefficient 10.4 10⁻⁶/K.", "Measured: linear thermal expansion coefficient 10.5 10⁻⁶/K (mean over a temperature range).", "Measured: volume 12.87 Å³/atom (diffraction)."], "ground_state": {"method": "r²SCAN", "program": "dft", "energy_above_hull_meV_per_atom": 0, "magnetic_order": "none"}, "notes_on_the_results": {"notes": ["As a check, a set that samples the zone more coarsely (one special wavevector, in a supercell of 40 atoms) gives a mean coefficient of 8.4 × 10⁻⁶/K and a mean Grüneisen parameter of 1.56, both at 300 K. Along an axis the two sets' coefficients differ by up to 1.1 × 10⁻⁶/K. Both sets were chosen by the learned potentials PET-OMAD and PET-MAD, which give 11.8 and 8.3 × 10⁻⁶/K for the mean coefficient at 300 K, on structures that the potentials relaxed and DFT didn't.", "In the coarser set of wavevectors, the Grüneisen parameters of the groups of modes differ by up to 0.07, and their mean frequencies by up to 1%.", "Modes with a negative Grüneisen parameter cancel under 1% of what the rest adds to the mean coefficient. In the coarser set that share is 0%.", "In DFT the crystal has no imaginary mode at the wavevectors that were calculated for these numbers, near the volume that zero-point motion gives it. It is stable throughout the zone in the learned potentials PET-OMAD, PET-MAD and PET-OMat, on structures that the potentials relaxed and DFT didn't.", "A separate calculation of its harmonic spectrum, by frozen waves, found no imaginary mode at its own wavevectors.", "The remaining notes are on the crystal's structure and ground state.", "Learned potentials relaxed some other structures of this formula and put them higher, and DFT didn't calculate them, so one may still be lower."]}, "run_times": {"this_property": ["The learned potential PET-OMAD, relaxation, and quasi-harmonic phonons in supercells (20-atom unit cell): 5.5 min on 4 vCPUs (AMD EPYC).", "The learned potential PET-MAD, relaxation, and quasi-harmonic phonons in supercells (20-atom unit cell): 6.5 min on 4 vCPUs (AMD EPYC).", "The learned potential PET-OMat, relaxation, and quasi-harmonic phonons in supercells (20-atom unit cell): 3.3 min on 4 vCPUs (Intel Xeon).", "r²SCAN single point, 21 runs (20 atoms, 96 k-points): 17 to 31 s each on 4 vCPUs (AMD EPYC), summing to 7.2 min.", "r²SCAN single point, 9 runs (20 atoms, 96 k-points): 15 to 23 s each on 4 vCPUs (Intel Xeon), summing to 3.3 min.", "r²SCAN single point, 246 runs (40 atoms): from 6 s (16 k-points) to 34 s (3×3×3 k-mesh) on 16 vCPUs, summing to 63 min.", "Together these used 19 vCPU-hours."]}}